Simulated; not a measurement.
{"material": "amorphous Si₆₆Al₃₄ oxynitride with 45% N", "nominal_atomic_percent": {"Al": 13.63, "N": 26.96, "O": 32.95, "Si": 26.46}, "how_its_cells_were_made": "The learned potential PET-MAD-S 1.6 cooled 6 melts of about 99 atoms (starting temperature 3700 to 4300 K) at 81 to 94 K/ps, with its pressure corrected to DFT's, to 45% of their starting temperature, and then to 300 K in a few ps. VASP, in r²SCAN+rVV10 without spin, then relaxed each glass's atoms and volume at 0 K. Springs kept the hot anions from pairing. So fast a quench leaves more disorder than a real glass has, and the composition may really crystallise or unmix.", "cell": "Number 3 of 6. One cell's values scatter about the glass's.", "atoms_in_the_cell": {"Al": 13, "N": 27, "O": 33, "Si": 27}, "structure": {"method": "A learned potential's quench, last relaxed in r²SCAN+rVV10 by our DFT code.", "cubic_cell_side_angstrom": 10.487, "positions_angstrom": {"Al": [[8.38, 1.43, 5.24], [8.46, 2.86, 2.55], [3.89, 6.39, 3.9], [4.23, 5.45, 9.13], [4.22, 0.77, 8.26], [5.78, 5.18, 6.19], [5.69, 0.09, 0.53], [5.22, 8.41, 9.29], [5.33, 7.19, 1.32], [1.78, 4.59, 10.27], [10.29, 6.92, 10.25], [6.41, 8.23, 5.59], [1.62, 4.28, 4.28]], "N": [[2.09, 7.12, 6.64], [4.23, 2.61, 3.3], [4.28, 5.71, 7.24], [0.95, 1.7, 7.54], [8.74, 5.32, 8.06], [4.43, 5.36, 2.42], [3.35, 3.84, 0.47], [5.78, 4.71, 4.47], [6.5, 1.79, 5.09], [8.9, 7.88, 0.43], [9.14, 0.18, 6.32], [6.75, 3.37, 2.6], [2.39, 7.55, 3.8], [6.79, 6.08, 1.64], [7.97, 2.95, 9.45], [0.28, 3.54, 9.75], [6.09, 8.71, 0.58], [9.75, 0.87, 9.14], [9.1, 1.55, 3.64], [2.49, 8.98, 1.24], [7.06, 7.84, 8.87], [10.3, 8.42, 4.72], [4.18, 6.98, 10.24], [6.84, 3.92, 6.99], [0.52, 9.36, 7.29], [0.5, 5.69, 4.59], [9.15, 6.76, 2.86]], "O": [[8.5, 5.14, 5.18], [0.64, 0.38, 1.98], [4.54, 7.91, 2.73], [6.37, 9.81, 6.26], [7.48, 0.02, 10.15], [2.96, 5.09, 5.21], [5.34, 3.95, 9.2], [8.83, 7.89, 6.84], [2.17, 8.43, 9.2], [3.1, 1.15, 1.47], [1.99, 4.15, 2.61], [0.16, 7.01, 8.6], [1.13, 2.73, 4.92], [2.52, 5.16, 8.73], [4.71, 7.46, 5.26], [9.38, 3.02, 6.38], [3.32, 10.23, 3.57], [9.49, 4.21, 2.82], [4.44, 8.42, 7.68], [3.47, 2.2, 8.86], [4.64, 10.13, 9.52], [7.55, 8.32, 4.32], [5.48, 0.35, 2.25], [1.2, 4.33, 6.93], [1.6, 0.83, 10.06], [8.91, 1.58, 1.17], [9.0, 9.54, 2.54], [1.46, 6.43, 0.37], [4.18, 0.71, 6.53], [6.06, 1.54, 7.89], [9.23, 5.42, 0.24], [5.49, 1.86, 0.11], [6.75, 6.68, 6.57]], "Si": [[0.63, 2.9, 6.41], [3.14, 8.75, 2.89], [9.5, 5.42, 3.88], [7.92, 6.92, 7.75], [7.56, 8.69, 10.27], [6.11, 4.96, 2.75], [9.17, 4.27, 9.45], [2.63, 7.68, 0.08], [6.58, 3.07, 8.39], [4.1, 0.97, 2.76], [3.9, 7.34, 6.7], [9.59, 0.54, 2.45], [9.72, 9.06, 6.18], [3.52, 3.91, 2.22], [1.23, 8.01, 7.95], [0.67, 1.91, 9.24], [10.28, 0.4, 7.57], [8.42, 4.38, 6.6], [8.97, 8.29, 3.58], [8.37, 6.52, 1.37], [5.76, 0.81, 6.26], [8.46, 1.35, 10.05], [5.81, 2.97, 4.02], [2.52, 5.29, 6.92], [1.91, 0.16, 1.01], [4.32, 2.8, 10.09], [1.1, 7.24, 4.78]]}}, "density": {"method": "The volume that VASP's r²SCAN+rVV10 gave after the learned potential's quench.", "known_error": "It was 4% from the measured density (root mean square) in 45 oxide glasses and dense films.", "g_per_cm3": 2.9}, "thermal_conductivity": {"method": "Calculated by the harmonic theory of Allen and Feldman, in r²SCAN+rVV10 without spin, by our plane-wave PAW DFT code. That relaxed the cell's atoms again at its volume, to 0.003 eV/Å, and found its force constants by perturbation theory, at 500 eV and Γ. They were interpolated to 4×4×4 wavevectors, with the long-ranged forces of the Born charges. A mode's diffusivity sums its couplings to the others by the heat flux, and we gave that sum's delta function a Gaussian's standard deviation of 1.7 meV, which is four spacings of the lower half of the modes. The modes have Bose–Einstein statistics, and the structure is frozen at every temperature. Anharmonicity, the long free paths of sound waves, any electrons' heat and a film's interfaces are left out.", "known_error": "It usually reads low, and it failed its check on films. For about 55 bulk oxide glasses at room temperature, it gave a median 0.8 of the measured value, and 0.65 to 1.1 for eight in ten. About a quarter of those were measured as diffusivities, which we multiplied by our own heat capacities. For 19 oxide and nitride films the median was 0.8 too, but that range was 0.5 to 1.6, and it predicted the changes between one laboratory's films no better than assuming none. In–Zn and In–Ga–Zn oxides read 0.45 to 0.75, and no oxide of Hf or Zr could be checked. Other temperatures are nearly unchecked, and the cold values can be much lower still, as Si₃N₄'s was at 100 K.", "cautions": ["Some of these results are doubtful; see the notes after them."], "at_300_k_w_per_m_k": 1.19, "along_x_y_and_z_at_300_k_w_per_m_k": [1.14, 1.29, 1.15], "by_temperature_w_per_m_k": {"100 K": 0.469, "150 K": 0.732, "200 K": 0.932, "250 K": 1.08, "300 K": 1.19, "400 K": 1.34, "500 K": 1.43, "600 K": 1.49}, "notes_on_the_results": {"cautions": ["In this cell, halving or doubling the Gaussian changes the value at 100 K by 11%."]}}, "dielectric_response": {"method": "Perturbation theory in r²SCAN+rVV10 by our DFT code, on a shifted 2×2×2 mesh, with the ions' part from the harmonic modes at Γ. One soft mode can dominate that part in a cell.", "known_error": "These weren't themselves checked against measurements. In 356 oxide cells both constants were a median 2% above those of a method in VASP, whose static constant erred by about 25% against measured oxides. That one was 1.6 to 1.8 times too high for five of nine films with much La or Zr, and only 0.4 to 0.6 of the four highest measured constants, those of Nb₂O₅, SrTa₂O₆, LaLuO₃ and a bismuth borate.", "electronic_dielectric_constant": 3.21, "static_dielectric_constant": 7.66, "mean_born_charges_e": {"Al": 2.8, "N": -2.22, "O": -1.9, "Si": 3.19}}, "run_times": ["r²SCAN+rVV10 relaxation, perturbation theory with a field and Allen–Feldman sums in our DFT code (100 atoms): 346 s on 16 vCPUs (AMD EPYC)."]}